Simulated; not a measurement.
{"formula": "LaAu2Ga3", "space_group": "C2/m", "property": "optical response and colour of a metal", "method": {"name": "r²SCAN", "program": "dft", "known_error": "In our tests on 21 metals, its reflectance near 633 nm missed the measured one by 4 percentage points in the median, but by 19 to 28 in copper, TiN and AuAl₂, and in an earlier test by 38 in VN."}, "notes": ["The spectrum is that of independent particles, without local fields or spin–orbit coupling. The free electrons' damping isn't calculated, but taken as 0.1 eV. The transitions between bands are smeared by 0.1 eV, and their lifetimes, which would smooth peaks and dips, are left out.", "A reflectance is a flat surface's at normal incidence, and the colour is that of its mirror reflection in daylight. They and ε are means over polarisations. The film is free-standing and has that mean ε, and the sunlight is AM1.5G. The sphere is far smaller than the wavelength, and a value for a range is a mean over photon energy.", "r²SCAN puts the filled d bands of Au too high, so any transitions from them begin too low, in a true metal by some tenths of an eV. r²SCAN misplaces the f levels of La, so the transitions from or to them are unreliable.", "The lowest plasmon is taken as the first energy at which ε₁ rises through zero with an ε₂ under 2, or under 5 if that zero is sharp. The strongest peak of energy loss can lie far higher. Over 8 eV ε₁ often grazes zero, so the plasmon can be many eV wide, and another zero could have counted. Its energy hasn't been tested against measurement."], "caution": "The crystal's structure or ground state is in some doubt; see the notes after the results.", "values": {"unscreened_plasma_energy_of_free_electrons_eV": 3.95, "least_unscreened_plasma_energy_over_polarisations_eV": 3.12, "polarisation_of_plasmon_and_onset": "in the direction in which the crystal conducts best", "lowest_plasmon_eV": 12.99, "interband_onset_eV": null, "reflectance_percent": {"450 nm": 54, "550 nm": 56, "633 nm": 59, "650 nm": 59}, "permittivity_at_633_nm": {"ε1": -4.8, "ε2": 20}, "interband_ε2": {"0.5 eV": 102, "0.75 eV": 55, "1 eV": 33, "1.25 eV": 25, "1.5 eV": 24, "2 eV": 19, "3 eV": 13, "5 eV": 6.8}, "plasmonic_quality_−ε1/ε2_at_633_nm": 0.24, "colour_CIELAB": {"L*": 80, "a*": 1, "b*": 2, "C*": 3}, "sunlight_absorbed_by_an_opaque_piece_percent": 38, "daylight_through_a_10_nm_film_percent": 24, "width_of_hyperbolic_range_eV": 0.0, "absorption_of_a_small_sphere_in_water_um2_per_um3": {"400 to 700 nm": 16, "700 to 1350 nm": 5.3}, "mean_interband_ε2_from_800_to_2500_nm": 42}, "structure": {"cell": {"a": 15.771, "b": 4.431, "c": 7.746, "beta": 113.2}, "sites": [["La", "4i", 0.1469, 0, 0.0977], ["Au", "4i", 0.175, 0, 0.6433], ["Au", "4i", 0.4824, 0, 0.8101], ["Ga", "4i", 0.0074, 0, 0.3447], ["Ga", "4i", 0.3194, 0, 0.5504], ["Ga", "4i", 0.3583, 0, 0.2118]], "relaxed_in": "r²SCAN", "starting_structure": "a calculated one from the Alexandria database"}, "ground_state": {"method": "r²SCAN", "program": "dft", "energy_above_hull_meV_per_atom": 84, "magnetic_order": "none"}, "notes_on_the_results": {"notes": ["The free electrons' plasma energy is 3.95 eV (4.7 along b, 3.9 at 12° from a and 3.1 at 11° from c). The plasmon is given for light polarised in the direction in which the crystal conducts best. With the transitions between bands, the lowest plasmon lies at 12.99 eV, where that polarisation's ε₁ rises through zero and ε₂, with the free electrons' part, is 0.86.", "For light polarised in the direction in which the crystal conducts best, the ε₂ of the transitions between bands is already over 1 at 0.3 eV, the lowest energy that is looked at, so no onset is given. A clear window, in which it stays under 1 just above the plasmon, is looked for only where the plasmon lies under 5 eV.", "At 633 nm, depending on the polarisation, the reflectance runs from 54 to 61%, a contrast of 7 points.", "The absorption of a small sphere of it in water has no strong, clear peak between 0.5 and 5 eV, but rises to 77 μm² per μm³ by 5 eV. The sphere's plasmon needs ε₁ near −3.5 and a small ε₂.", "The remaining notes are on the crystal's structure and ground state.", "The crystal's relaxation moved far from the starting structure."]}, "run_times": {"this_property": ["r²SCAN single point with independent-particle optics (12 atoms, 270 k-points, 186 bands, k·p interpolation between the k-points): 44 s on 16 vCPUs (AMD EPYC)."]}}